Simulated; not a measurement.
{"material": "amorphous Si₇₇Ca₂₃ oxynitride with 77% N", "family": "silicate glasses and oxynitrides", "design": {"base": "Si", "second": "Ca", "second_percent": 23, "third": null, "third_percent": 0, "fourth": null, "fourth_percent": 0, "nitrogen": 77}, "nominal_atomic_percent": {"Ca": 10.1, "N": 43.2, "O": 12.9, "Si": 33.8}, "method": "One cell of this glass, which learned potentials quenched from the melt and DFT then relaxed. One cell's values scatter about the glass's. Springs kept the hot anions from pairing. So fast a quench leaves more disorder than a real glass has, and the composition may really crystallise or unmix. VASP then calculated the cells in r²SCAN+rVV10 at one k-point, without spin. A cell counts as relaxed if no force is over 0.15 eV/Å. A learned potential proposes how the ions follow a strain or a field, and directions in which it slides are pinned. That can leave one cell's modulus a fifth too high. The moduli are Voigt's averages, an upper bound. Neighbours are counted within 1.32 times the cation's usual distance to its three nearest anions, and their means are over the cations. The mean bond length averages each kind of bond's median. The formation energy is from the elements' crystals and molecules, whose runs had their own cutoff and k-meshes, with no correction. The electrons' responses are plain r²SCAN's. The spectrum is of independent electrons on a finer mesh, with the empty bands raised by HSE06's shift. Tauc's line is fitted where α is 30,000 to 200,000 per cm, and no gap is given where it ends well below the cells' lowest transitions. The index is at 633 nm, from ε∞ in a finite field, with that spectrum's dispersion.", "check_against_measurements": {"summary": "Against measurements on dense films and bulk glasses of oxides and oxynitrides, this method's mean error, and its root-mean-square error in a change, were: density 1% low and 5% (45 cases); Young's modulus 18% low and 21% (29 cases); index 1% high and 3% (34 cases); dielectric constant κ 3% low and 37% (76 cases); Tauc gap 13% low and 23% (31 cases, and 1 with no value). Over amorphous materials of all sorts, they were 1% high and 2% for 50 bond lengths, and 1% high and 13% for 53 coordination numbers. No formation energy or thermal conductivity was compared.", "properties": {"density": {"bar": "met", "least_change_taken_as_resolved": "12%"}, "Young's modulus": {"bar": "missed, with an error in a change of 21% (23% among films), against a bar of 11% and 64% for predicting no change", "least_change_taken_as_resolved": "26%"}, "refractive index": {"bar": "missed, with an error in a change of 4.1% among films, against a bar of 3.5% and 19% for predicting no change", "least_change_taken_as_resolved": "7%"}, "dielectric constant κ": {"bar": "missed, with an error in a change of 37% (45% among films), against a bar of 15% and 90% for predicting no change", "least_change_taken_as_resolved": "45%"}, "Tauc gap": {"bar": "missed, with an error in a change of 23%, against a bar of 9% and 39% for predicting no change", "least_change_taken_as_resolved": "26%"}, "mean bond length": {"bar": "missed, with an error in a change of 2.7% among films, against a bar of 2% and 22% for predicting no change", "least_change_taken_as_resolved": "4%"}, "mean coordination number": {"bar": "missed, with an error in a change of 13% (15% among films), against a bar of 10% and 69% for predicting no change", "least_change_taken_as_resolved": "17%"}}}, "atoms_in_the_cell": {"Ca": 10, "N": 44, "O": 12, "Si": 34}, "density_g_per_cm3": 3.043, "youngs_modulus_gpa": 182.132, "mean_coordination": 4.545, "mean_bond_length_angstrom": 1.97, "formation_energy_ev_per_atom": -1.597, "static_dielectric_constant": 9.022, "refractive_index": 1.967, "tauc_gap_ev": 4.856, "bulk_modulus_gpa": 124.649, "shear_modulus_gpa": 72.477, "electronic_dielectric_constant": 3.764, "hse06_gap_between_levels_at_gamma_ev": 4.422, "failures": [], "structure_from_the_learned_potential": {"cubic_cell_side_angstrom": 10.575, "positions_angstrom": {"Ca": [[0.788, 4.91, 4.688], [6.635, 1.968, 0.395], [4.135, 5.783, 5.485], [8.256, 9.538, 6.503], [5.868, 4.629, 8.565], [2.987, 5.346, 10.231], [3.085, 10.447, 9.43], [0.818, 2.606, 1.59], [1.556, 7.559, 2.813], [0.259, 9.631, 1.065]], "N": [[6.32, 8.19, 5.906], [10.175, 4.981, 9.702], [3.738, 5.418, 7.792], [2.451, 3.763, 5.791], [1.747, 3.967, 8.534], [7.657, 9.414, 4.092], [1.002, 1.225, 5.341], [10.326, 9.606, 4.795], [2.018, 1.389, 7.966], [5.024, 9.107, 0.452], [0.284, 9.859, 9.407], [6.186, 6.647, 9.911], [9.749, 8.265, 2.561], [3.673, 7.756, 9.527], [6.458, 1.782, 4.006], [2.527, 1.904, 10.568], [6.569, 5.078, 1.649], [9.206, 5.798, 1.687], [1.359, 6.923, 8.363], [5.998, 9.105, 8.322], [4.862, 4.18, 3.577], [5.04, 9.369, 3.44], [6.952, 7.827, 1.771], [7.257, 5.467, 6.747], [6.272, 6.519, 4.178], [8.903, 1.293, 3.887], [8.089, 0.396, 9.506], [3.598, 1.491, 4.187], [1.289, 9.539, 7.057], [6.964, 0.976, 7.126], [4.623, 10.482, 6.201], [7.879, 4.122, 3.503], [3.721, 7.903, 6.773], [4.627, 2.914, 7.212], [9.581, 8.044, 7.588], [7.031, 0.147, 1.772], [8.816, 7.199, 5.127], [2.901, 4.043, 1.548], [4.27, 6.582, 1.548], [8.516, 3.04, 5.929], [8.607, 3.242, 0.755], [8.387, 3.364, 8.366], [10.447, 2.069, 9.739], [10.136, 5.303, 6.873]], "O": [[2.409, 8.87, 1.243], [1.206, 3.081, 3.643], [4.754, 2.032, 1.81], [4.818, 3.513, 10.261], [9.717, 0.903, 7.432], [5.257, 0.899, 8.878], [0.565, 0.585, 2.61], [9.46, 7.601, 0.092], [0.867, 7.335, 5.456], [1.21, 6.386, 0.861], [2.687, 5.871, 3.665], [2.538, 9.376, 4.528]], "Si": [[4.913, 2.378, 3.439], [7.959, 2.657, 4.364], [6.051, 9.39, 1.785], [10.507, 0.639, 4.082], [3.946, 10.363, 4.558], [6.374, 4.999, 3.348], [7.468, 0.437, 3.353], [1.559, 2.362, 9.233], [3.75, 2.843, 0.713], [3.114, 6.999, 8.028], [0.982, 0.668, 6.943], [6.228, 8.358, 4.172], [8.331, 2.001, 7.262], [10.281, 6.152, 0.377], [0.615, 5.29, 8.322], [6.7, 0.083, 8.655], [9.162, 8.571, 4.059], [9.979, 6.99, 6.382], [3.159, 3.828, 7.326], [3.626, 5.131, 2.557], [5.175, 1.37, 7.141], [8.181, 4.472, 1.787], [0.428, 8.569, 8.28], [8.657, 7.469, 1.569], [3.653, 8.048, 0.699], [9.349, 3.439, 9.836], [1.241, 8.982, 5.476], [2.164, 2.423, 4.788], [7.212, 6.697, 5.661], [9.746, 0.532, 9.215], [8.568, 4.458, 6.948], [5.057, 8.882, 6.831], [5.988, 6.509, 0.992], [5.437, 8.098, 9.582]]}}, "structure_relaxed_by_dft": {"cubic_cell_side_angstrom": 10.57, "positions_angstrom": {"Ca": [[0.785, 4.921, 4.687], [6.626, 1.973, 0.402], [4.129, 5.784, 5.479], [8.242, 9.525, 6.51], [5.869, 4.627, 8.561], [3.007, 5.342, 10.225], [3.073, 10.43, 9.434], [0.827, 2.581, 1.595], [1.56, 7.568, 2.822], [0.267, 9.637, 1.068]], "N": [[6.316, 8.186, 5.901], [10.173, 4.977, 9.7], [3.741, 5.414, 7.788], [2.451, 3.775, 5.781], [1.758, 3.962, 8.535], [7.649, 9.42, 4.103], [1.001, 1.227, 5.348], [10.326, 9.601, 4.797], [2.03, 1.382, 7.969], [5.023, 9.095, 0.447], [0.284, 9.854, 9.406], [6.168, 6.634, 9.899], [9.735, 8.279, 2.556], [3.666, 7.763, 9.512], [6.459, 1.786, 3.998], [2.528, 1.887, 10.569], [6.575, 5.077, 1.649], [9.22, 5.798, 1.686], [1.361, 6.914, 8.363], [6.001, 9.097, 8.313], [4.856, 4.18, 3.576], [5.032, 9.364, 3.43], [6.953, 7.822, 1.758], [7.256, 5.468, 6.747], [6.268, 6.516, 4.171], [8.904, 1.294, 3.882], [8.079, 0.407, 9.508], [3.586, 1.501, 4.181], [1.292, 9.526, 7.058], [6.958, 0.975, 7.12], [4.617, 10.483, 6.189], [7.881, 4.119, 3.505], [3.719, 7.898, 6.762], [4.629, 2.92, 7.202], [9.58, 8.043, 7.578], [7.033, 0.149, 1.767], [8.808, 7.197, 5.122], [2.885, 4.03, 1.555], [4.263, 6.566, 1.546], [8.506, 3.033, 5.933], [8.602, 3.238, 0.76], [8.39, 3.364, 8.366], [10.448, 2.07, 9.741], [10.132, 5.295, 6.877]], "O": [[2.408, 8.874, 1.244], [1.174, 3.088, 3.65], [4.751, 2.033, 1.814], [4.808, 3.514, 10.262], [9.709, 0.898, 7.44], [5.246, 0.897, 8.873], [0.583, 0.578, 2.62], [9.466, 7.6, 0.083], [0.86, 7.322, 5.444], [1.231, 6.399, 0.85], [2.679, 5.874, 3.663], [2.534, 9.375, 4.521]], "Si": [[4.909, 2.382, 3.443], [7.959, 2.653, 4.365], [6.056, 9.385, 1.773], [10.506, 0.64, 4.09], [3.937, 10.367, 4.544], [6.371, 4.993, 3.345], [7.466, 0.439, 3.35], [1.566, 2.358, 9.229], [3.74, 2.834, 0.72], [3.111, 6.998, 8.019], [1.003, 0.657, 6.943], [6.218, 8.357, 4.169], [8.326, 1.995, 7.267], [10.292, 6.149, 0.372], [0.622, 5.283, 8.323], [6.693, 0.085, 8.647], [9.155, 8.573, 4.06], [9.963, 6.978, 6.378], [3.161, 3.823, 7.318], [3.616, 5.127, 2.555], [5.171, 1.371, 7.127], [8.189, 4.474, 1.793], [0.429, 8.561, 8.28], [8.658, 7.466, 1.564], [3.65, 8.042, 0.698], [9.349, 3.44, 9.839], [1.243, 8.971, 5.478], [2.153, 2.43, 4.787], [7.204, 6.69, 5.654], [9.741, 0.534, 9.221], [8.564, 4.453, 6.946], [5.051, 8.882, 6.819], [5.986, 6.498, 0.985], [5.432, 8.091, 9.566]]}}, "run_times": ["melt and quench on the learned potential PET-MAD-S 1.6 (with VASP's single points, to correct its pressure), 6 runs (98 to 100 atoms): 5,910 to 9,166 s each on 4 vCPUs (AMD EPYC).", "r²SCAN+rVV10 relaxation in VASP, 6 runs (98 to 100 atoms): 318 to 1,399 s each on 16 vCPUs (AMD EPYC).", "r²SCAN response to a field in VASP, 4 runs (98 to 100 atoms): 825 to 1,577 s each on 16 vCPUs (AMD EPYC, Intel Xeon).", "r²SCAN+rVV10 force constants in VASP, 4 runs (98 to 100 atoms): 521 to 754 s each on 16 vCPUs (AMD EPYC, Intel Xeon).", "r²SCAN+rVV10 elastic constants in VASP, 6 runs (98 to 100 atoms): 565 to 1,068 s each on 16 vCPUs (AMD EPYC, Intel Xeon).", "HSE06 levels in VASP, 4 runs (98 to 100 atoms): 97 to 161 s each on 16 vCPUs (AMD EPYC, Intel Xeon).", "r²SCAN optical spectrum in VASP, 4 runs (98 to 100 atoms): 511 to 662 s each on 16 vCPUs (AMD EPYC, Intel Xeon)."]}